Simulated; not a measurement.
{"formula": "HfAgAuZn", "space_group": "F-43m", "property": "orbital make-up of the electronic states", "method": {"name": "r²SCAN, with Löwdin's projections of the states", "program": "our DFT code", "known_error": "In our tests on 61 crystals, our DFT code and VASP agreed within 0.05 eV on a centre and 1 point on a share nine times in ten, but another choice of orbitals often changes a share by 10 to 60% of itself, and typically moves a centre by 0.1 eV, or by 0.3 for an early metal's d and 0.7 for a metal's p."}, "notes": ["Our DFT code projects the states on free atoms' orbitals, made orthogonal by Löwdin's method, and our own script averages over energy, so counts and shares are approximate.", "A shell's centre is the mean energy of the middle 80% of its filled states, over all its element's atoms, and its marks are the means around their 10% and 90% points. Its count includes its share of the bonds, so a formally empty shell has one too.", "In our tests against measurement (in arXiv:1505.05245 and arXiv:2007.11150), r²SCAN put the d states of Zn and Cd 1.6 to 3.2 eV too high.", "Energies are from the Fermi level, and states are counted down to −12 eV, or −17 for Hf 5d and Zn 3d. A shell may have gaps between its marks, so its centre is a mean and needn't be a level. Weight in a distant band can pull a mark far out, and the centre too.", "Densities of states are of both spins, and are converged to about 5%, except beside narrow peaks and in dips. Those at the Fermi level are averaged over about 0.1 eV, so beside a steep edge they take in its tail.", "The rest of the states lies in shells that aren't named, such as most elements' outer s, or in no orbital, as between the atoms. Most metals' empty p shells aren't projected on, so their neighbours' counts and shares take in part of that weight.", "These states are calculated without spin–orbit coupling, which would split Au 5d and Hf 5d."], "values": {"filled_shells": {"Hf 5d": {"electrons_per_atom": 3.5, "centre_eV": -2.65, "lower_mark_eV": -6.6, "upper_mark_eV": -0.3}, "Ag 4d": {"electrons_per_atom": 9.7, "centre_eV": -5.56, "lower_mark_eV": -6.7, "upper_mark_eV": -4.4}, "Au 5d": {"electrons_per_atom": 9.5, "centre_eV": -5.38, "lower_mark_eV": -6.7, "upper_mark_eV": -4.2}, "Zn 3d": {"electrons_per_atom": 10.0, "centre_eV": -7.5, "lower_mark_eV": -7.7, "upper_mark_eV": -6.5}}, "states_at_the_fermi_level_per_eV_per_atom": 0.34, "mean_states_per_eV_per_atom_in_ranges_from_the_fermi_level": {"−1.5 to 0 eV": 0.47, "−0.3 to 0 eV": 0.46, "0 to 0.3 eV": 0.28, "0 to 1.5 eV": 0.29}, "shares_at_the_fermi_level_percent": {"Hf 5d": 63, "Au 5d": 6, "Ag 4d": 5, "Zn 3d": 1, "the rest": 26}, "states_at_the_fermi_level_per_eV_per_atom_of_its_element": {"Hf 5d": 0.85, "Ag 4d": 0.067, "Au 5d": 0.078, "Zn 3d": 0.007}}, "structure": {"cell": {"a": 6.519}, "sites": [["Hf", "4a", 0, 0, 0], ["Ag", "4c", 0.25, 0.25, 0.25], ["Au", "4d", 0.75, 0.75, 0.75], ["Zn", "4b", 0.5, 0.5, 0.5]], "relaxed_in": "r²SCAN", "starting_structure": "a calculated one from the Alexandria database"}, "ground_state": {"method": "r²SCAN", "program": "our DFT code", "energy_above_hull_meV_per_atom": 91, "magnetic_order": "none"}, "notes_on_the_results": {"notes": ["Within 1.5 eV of the Fermi level the density of states, per eV and atom and averaged over about 0.1 eV, is highest (0.54) at −0.30 eV. It stays above half of that from −2.73 to +0.18 eV, which reaches beyond those 1.5 eV. Within 1.5 eV of the Fermi level it is lowest (0.20) at +0.50 eV."]}, "run_times": {"this_property": ["Our DFT code, r²SCAN single point with density of states (4 atoms, 10×10×10 k-mesh, 18×18×18 k-mesh for the density of states): 23 s on 4 vCPUs (AMD EPYC)."]}}